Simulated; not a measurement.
{"formula": "PbBe2(PO4)2", "space_group": "P2_1/c", "property": "relaxed structure and formation energy", "method": {"name": "r²SCAN", "program": "dft", "known_error": "On oxides and halides in our tests, it missed measured formation enthalpies by 0.07 eV per atom and volumes by 1% on average. Its competing phases and elements may have used any of our builds. Put on one zero, their energies agreed within 0.13 meV per atom in nine of ten, but about one magnetic run in fifty ended in another state."}, "notes": ["A learned potential took the relaxation's first steps, and DFT finished it. No distortion of lower symmetry was looked for, except any that an order of spins or orbitals brings, so the crystal may be unstable against one.", "The values with spin–orbit coupling rest on a further run, with no atom moved. All the others leave it out. In our tests on four compounds of Pb, formation energies lay 0.12 eV per atom below measured enthalpies on average without the coupling, and 0.03 below with it.", "The hull is built from a list of measured and predicted phases of these elements, in the same method. Most of those were relaxed by a learned potential and then loosely by DFT, which in a few left the potential's cell as it was.", "Without spin–orbit coupling, which lowers free atoms of Tl, Pb, Bi and Po, the cohesive energy is too high.", "A label such as Be1 counts that element's sites, in the structure's order.", "The formation energy is relative to fcc Pb, hcp Be, black P (measured enthalpies usually start from red P or else from white P, which lies higher) and O₂ molecules.", "Our list of phases has no other structure of this formula, so none was compared.", "The gap in r²SCAN is typically 20 to 30% too narrow, by our tests.", "With spin–orbit coupling a gap in r²SCAN is usually too narrow, so it needn't be nearer the real one than the gap without."], "caution": "Some of these results are doubtful; see the notes after them.", "structure": {"cell": {"a": 8.082, "b": 9.048, "c": 8.42, "beta": 90.11}, "sites": [["Pb", "4e", 0.2437, 0.0924, 0.3941], ["Be", "4e", 0.0717, 0.0825, 0.7736], ["Be", "4e", 0.4241, 0.6932, 0.4349], ["P", "4e", 0.0658, 0.6958, 0.4317], ["P", "4e", 0.4364, 0.0871, 0.7692], ["O", "4e", 0.0181, 0.5871, 0.2977], ["O", "4e", 0.0473, 0.6442, 0.8688], ["O", "4e", 0.0618, 0.1794, 0.9331], ["O", "4e", 0.2389, 0.6669, 0.4934], ["O", "4e", 0.2587, 0.1014, 0.701], ["O", "4e", 0.4443, 0.1842, 0.9177], ["O", "4e", 0.4457, 0.6405, 0.8623], ["O", "4e", 0.4846, 0.5729, 0.3029]], "relaxed_in": "r²SCAN", "before_relaxation": {"source": "a calculated one from the Materials Project", "space_group": "P2_1/c", "cell": {"a": 8.179, "b": 9.125, "c": 8.494, "beta": 90.11}, "sites": [["Pb", "4e", 0.2437, 0.0927, 0.3939], ["Be", "4e", 0.0724, 0.0818, 0.7733], ["Be", "4e", 0.4235, 0.6937, 0.4359], ["P", "4e", 0.0661, 0.6968, 0.4325], ["P", "4e", 0.4361, 0.0867, 0.7687], ["O", "4e", 0.0203, 0.588, 0.2978], ["O", "4e", 0.0464, 0.6429, 0.8696], ["O", "4e", 0.0622, 0.1793, 0.9329], ["O", "4e", 0.2386, 0.6692, 0.495], ["O", "4e", 0.2587, 0.1019, 0.7005], ["O", "4e", 0.4449, 0.1846, 0.9169], ["O", "4e", 0.4462, 0.6393, 0.8632], ["O", "4e", 0.4826, 0.5732, 0.3037]]}}, "values": {"formation_energy_eV_per_atom": -2.55, "energy_above_hull_meV_per_atom": 0, "cohesive_energy_eV_per_atom": 5.62, "band_gap_eV": 5.21, "gap_is_direct": false, "least_direct_gap_eV": 5.26, "density_g_per_cm3": 4.48, "volume_Å3_per_atom": 11.84, "magnetic_order": "none", "formation_energy_with_spin_orbit_eV_per_atom": -2.522, "band_gap_with_spin_orbit_eV": 4.59, "least_direct_gap_with_spin_orbit_eV": 4.63, "dimensions_of_bonding": 3, "is_polar": false, "nearest_neighbours_Å": {"P–O": 1.51, "Be–O": 1.59, "Pb–O": 2.56}, "neighbours": {"Pb": "7 O at 2.56 to 2.76 Å [2 more O at 3.12 to 3.21 Å]", "Be1 and Be2": "4 O at 1.59 to 1.64 Å [BeO₄ tetrahedron, angles 103 to 114°]", "P1 and P2": "4 O at 1.51 to 1.55 Å", "O1, O2, O3, O5, O6, O7 and O8": "1 P at 1.53 to 1.55 Å, 1 Be at 1.61 to 1.64 Å and 1 Pb at 2.56 to 2.76 Å", "O4": "1 P at 1.51 Å and 1 Be at 1.59 Å"}, "shortest_distances_of_other_pairs_Å": {"Pb–Be": 3.31, "Be–Be": 3.86}, "lowest_mixture_of_other_formulas": [{"formula": "Be3(PO4)2", "space_group": "C2/c", "share_of_atoms": 0.667, "formation_energy_eV_per_atom": -2.707, "structure_is_by_analogy": true}, {"formula": "Pb3(PO4)2", "space_group": "C2/c", "share_of_atoms": 0.333, "formation_energy_eV_per_atom": -2.068, "structure_is_from": "the Materials Project"}], "energy_above_that_mixture_meV_per_atom": -57}, "measured": ["Measured: density 4.504 g/cm³ (hurlbutite type, calculated from X-ray cell, X-ray diffraction)."], "notes_on_the_results": {"notes": ["Through its 7 O, Pb shares edges with 1 Be and 1 P, and corners with 5 Be and 5 P. Through its 4 O, Be1 shares an edge with 1 Pb, and corners with 2 Pb and 4 P. Through its 4 O, Be2 shares corners with 3 Pb and 4 P. Through its 4 O, P1 shares corners with 3 Pb and 4 Be. Through its 4 O, P2 shares an edge with 1 Pb, and corners with 2 Pb and 4 Be.", "The relaxed crystal is itself among the listed phases, one from the Materials Project, and the Materials Project or the COD lists a sample in its space group.", "No moments survive from a start with parallel spins.", "The band gap is indirect, from a point near k = (0.3, 0.33, 0.03) to the zone-boundary point k = (0.5, 0, 0). At their nearest, the two edges' k-points lie 0.28 Å⁻¹ apart. The least direct gap lies at a point near k = (0.4, 0.06, −0.01). Here k is in the reciprocal axes of the conventional cell.", "Its band edges weren't searched for again with spin–orbit coupling, so its gap with that may be too wide."]}, "run_times": {"relaxation_and_ground_state": ["The learned potential PET-MAD, first guess at the structure, which DFT may not use (52 atoms): 18 s on 4 vCPUs (AMD EPYC).", "r²SCAN single point, 3 runs (52 atoms): from 9 s (16 k-points) to 22 s (72 k-points) on 16 vCPUs (AMD EPYC), summing to 48 s.", "r²SCAN relaxation (52 atoms, 3×3×3 k-mesh, 5 steps): 22 s on 16 vCPUs (AMD EPYC).", "r²SCAN single point with band energies, 3 runs (52 atoms, 3×3×3 k-mesh): from 20 s (bands at 31 k-points) to 29 s (bands at 70 k-points) on 16 vCPUs (AMD EPYC), summing to 72 s.", "r²SCAN+SOC single point with band energies (52 atoms, 16 k-points, bands at 15 k-points): 45 s on 16 vCPUs (AMD EPYC).", "Together these used 51 vCPU-minutes."]}}